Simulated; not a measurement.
{"formula": "Tl3CuNb2Se12", "space_group": "P2_1/c", "property": "relaxed structure and ground state", "method": {"name": "LAK", "program": "VASP 6.6.1", "in_general": "The crystal is relaxed with density functional theory in VASP, a plane-wave PAW code, using LAK, a meta-GGA functional, with spin. DFT starts from a learned potential's guess (PET-MAD or PET-OMat) where that lies near the starting structure, and from the starting structure too where the guess goes far. A few collinear magnetic orders are tried wherever a moment survives, and the relaxation keeps the starting symmetry unless such an order lowers it. All this is at 0 K, for perfectly ordered crystals, without zero-point energy, spin–orbit coupling, a Hubbard U or long-range dispersion forces. VASP gives the energies, forces and stresses, and our own optimiser moves the atoms and the cell, with the stress corrected for the finite cutoff.", "caveats": ["Spin–orbit coupling, which is left out, may narrow this gap. In our tests on 202 insulators with thallium, pooled over methods from PBE and r²SCAN to hybrids and G₀W₀, it took 0.15 eV off the gap in the median, and up to 1.0."]}, "values": {"volume_Å3_per_atom": 29.64, "density_g_per_cm3": 5.63, "formation_energy_eV_per_atom": -0.546, "band_gap_eV": 1.39, "least_direct_gap_eV": 1.39, "magnetic_order": "none"}, "structure": {"cell": {"a": 9.82, "b": 13.925, "c": 17.626, "beta": 117.7}, "sites": [["Tl", "4e", 0.1195, 0.0938, 0.2287], ["Tl", "4e", 0.2365, 0.5882, 0.9969], ["Tl", "4e", 0.3372, 0.111, 0.8476], ["Cu", "4e", 0.1114, 0.1883, 0.4252], ["Nb", "4e", 0.2115, 0.7252, 0.2249], ["Nb", "4e", 0.4121, 0.2223, 0.5786], ["Se", "4e", 0.0034, 0.6439, 0.6364], ["Se", "4e", 0.0097, 0.1173, 0.0091], ["Se", "4e", 0.0551, 0.7068, 0.797], ["Se", "4e", 0.0797, 0.5728, 0.1633], ["Se", "4e", 0.1319, 0.2324, 0.5662], ["Se", "4e", 0.3343, 0.7247, 0.6282], ["Se", "4e", 0.3476, 0.6644, 0.3956], ["Se", "4e", 0.3667, 0.6041, 0.8283], ["Se", "4e", 0.3638, 0.1637, 0.4374], ["Se", "4e", 0.4052, 0.0915, 0.0614], ["Se", "4e", 0.3889, 0.0702, 0.6609], ["Se", "4e", 0.4896, 0.6805, 0.2502]], "relaxed_in": "LAK", "starting_structure": "a measured one from the Crystallography Open Database", "before_relaxation": {"space_group": "P2_1/c", "cell": {"a": 9.575, "b": 13.172, "c": 16.83, "beta": 117.73}, "sites": [["Tl", "4e", 0.1076, 0.0904, 0.2336], ["Tl", "4e", 0.2391, 0.5797, 0.9969], ["Tl", "4e", 0.3253, 0.1179, 0.85], ["Cu", "4e", 0.1068, 0.1846, 0.4272], ["Nb", "4e", 0.2169, 0.7251, 0.2229], ["Nb", "4e", 0.4102, 0.222, 0.5837], ["Se", "4e", 0.0029, 0.6411, 0.6298], ["Se", "4e", 0.0041, 0.1147, 0.0177], ["Se", "4e", 0.0619, 0.7072, 0.8011], ["Se", "4e", 0.0881, 0.562, 0.1612], ["Se", "4e", 0.1307, 0.2258, 0.575], ["Se", "4e", 0.3333, 0.7203, 0.6204], ["Se", "4e", 0.3531, 0.6585, 0.3968], ["Se", "4e", 0.3597, 0.6012, 0.8231], ["Se", "4e", 0.3629, 0.1553, 0.4382], ["Se", "4e", 0.3916, 0.0844, 0.0617], ["Se", "4e", 0.3942, 0.0644, 0.6711], ["Se", "4e", 0.4973, 0.6792, 0.247]]}}, "measured": ["Measured at 175 K: a = 9.575 Å, b = 13.172 Å, c = 16.830 Å and β = 117.73° (McGuire et al., Chemistry of Materials, 2005; COD 4000525). The relaxed volume is 13.6% larger. In the measured cell, the relaxed fractional coordinates put every atom within 0.18 Å of its measured place."], "notes_on_the_results": {"notes": ["Relaxed Tl₃CuNb₂Se₁₂: space group P2_1/c, 72 atoms in the primitive cell, 29.64 Å³ per atom, 5.63 g/cm³", "Neighbours: Tl1 has 8 Se at 3.18 to 3.87 Å and 1 Cu at 3.74 Å [1 more Se at 4.18 Å]. Tl2 has 8 Se at 3.32 to 3.90 Å [1 more Se at 4.02 Å]. Tl3 has 9 Se at 3.44 to 3.98 Å [2 more Se at 4.13 to 4.20 Å]. Cu has 4 Se (2 at 2.41, 1 at 2.47 and 1 at 2.60 Å) and 2 Nb at 2.97 and 3.09 Å [CuSe₄ tetrahedron, angles 91 to 119°]. Nb1 has 7 Se at 2.46 to 2.95 Å and 1 Cu at 3.09 Å [distorted NbSe₇ pentagonal bipyramid]. Nb2 has 7 Se (6 at 2.45 to 2.70 and 1 at 3.03 Å) and 1 Cu at 2.97 Å [distorted NbSe₇ pentagonal bipyramid]. Se1 has 2 Se at 2.53 and 2.77 Å, 1 Cu at 2.60 Å, 1 Nb at 2.64 Å and 2 Tl at 3.51 and 3.63 Å. Se2 has 2 Se at 2.39 and 2.53 Å (94° apart) and 1 Tl at 3.52 Å. Se3 has 1 Nb at 2.59 Å, 1 Se at 2.77 Å (Nb–Se–Se 59°) and 3 Tl (1 at 3.18, 1 at 3.53 and 1 at 3.74 Å). Se4 has 1 Cu at 2.41 Å, 1 Nb at 2.46 Å (Cu–Se–Nb 79°) and 4 Tl (1 at 3.32 and 3 at 3.81 to 3.98 Å). Se5 has 1 Se at 2.39 Å, 1 Cu at 2.47 Å, 1 Nb at 2.66 Å and 2 Tl at 3.79 and 3.82 Å. Se6, Se10 and Se11 have 1 Se at 2.37 to 2.41 Å, 1 Nb at 2.60 to 2.64 Å (Se–Se–Nb 63 to 65°) and 2 Tl at 3.32 to 3.63 Å. Se7 has 1 Se at 2.41 Å, 2 Nb at 2.70 and 2.80 Å and 1 Tl at 3.92 Å. Se8 has 1 Se at 2.37 Å, 2 Nb at 2.61 and 2.95 Å and 2 Tl at 3.55 and 3.75 Å. Se9 has 1 Cu at 2.41 Å, 1 Nb at 2.45 Å (Cu–Se–Nb 75°) and 3 Tl (2 at 3.47 and 1 at 3.69 Å). Se12 has 1 Se at 2.38 Å and 2 Nb at 2.63 and 3.03 Å. The shortest Nb–Nb distance is 3.78 Å.", "DFT ends in this structure both from the starting structure and from a learned potential's guess.", "Formation energy: −0.546 eV per atom, from hcp Tl (space group P6_3/mmc), fcc Cu (space group Fm-3m), bcc Nb (space group Im-3m) and trigonal Se (space group P3_121).", "Magnetism: no moments survive from a start with parallel spins.", "Band gap (LAK): 1.39 eV, direct, at Γ. Spin–orbit coupling, which is left out, may narrow this gap. In our tests on 202 insulators with thallium, pooled over methods from PBE and r²SCAN to hybrids and G₀W₀, it took 0.15 eV off the gap in the median, and up to 1.0."]}, "run_times": {"this_calculation": ["The learned potential PET-MAD, first guess at the structure, which DFT may not use (72 atoms): 20 s on 4 vCPUs (Intel Xeon).", "VASP, LAK single point, 2 runs (72 atoms, 4 k-points, spin-polarised, light settings): 46 to 64 min each on 16 vCPUs.", "The learned potential PET-OMat, finite-difference Hessian to precondition DFT's relaxation, 3 runs (72 atoms): 23 to 29 s each on 4 vCPUs, summing to 77 s.", "VASP, LAK relaxation, 2 runs (72 atoms): 3.1 h (4 k-points, 14 steps) and 4.0 h (12 k-points, 6 steps) on 32 vCPUs.", "VASP, LAK relaxation (72 atoms, 2 k-points, 9 steps): 3.6 h on 16 vCPUs (AMD EPYC).", "VASP, LAK single point with band energies (72 atoms, 6 k-points, bands at 26 k-points): 2.7 h on 32 vCPUs (AMD EPYC).", "Together these used 400 vCPU-hours."]}}